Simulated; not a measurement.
{"formula": "NaReO4", "space_group": "I4_1/a", "property": "surface energy and band edges", "of": {"face": "(0 0 1)", "termination": "2 O, with NaRe at 0.98 Å beneath it as cut"}, "method": {"name": "r²SCAN on a slab, with HSE06 for the band edges that are marked so", "program": "dft", "known_error": "In our tests on ten faces, ionisation energies were on average 0.4 eV off in HSE06 and 0.8 in r²SCAN, and up to 1.1 and 1.7 too low (MgO), and seven faces' affinities 0.3 and 0.4 eV off on average, and up to 0.9 and 1.2; the surface energy is untested."}, "notes": ["The cut breaks 14.0 Na–O (2.50 Å) bonds per nm², for the two new faces together.", "The slab is bare and stoichiometric. A learned potential (PET-OMat) chose its cut and starting positions, from which r²SCAN relaxed it, with its middle held. A reconstruction may have been missed.", "The values leave out spin–orbit coupling.", "The remaining notes are on the crystal's structure and ground state.", "The gap in r²SCAN is typically 20 to 30% too narrow, by our tests."], "structure": {"origin_choice": 2, "cell": {"a": 5.345, "c": 11.575}, "sites": [["Na", "4a", 0, 0.25, 0.125], ["Re", "4b", 0, 0.25, 0.625], ["O", "16f", 0.1351, 0.0188, 0.7094]], "relaxed_in": "r²SCAN", "starting_structure": "a calculated one from the Materials Project", "slab": {"atoms": 36, "thickness_A": 17.4, "surface_cell": {"a": 5.34, "b": 5.34, "gamma": 90.0}}}, "values": {"surface_energy_J_per_m2": 0.25, "ionisation_energy_eV": 8.42, "electron_affinity_eV": 4.35, "ionisation_energy_hse06_eV": 9.2, "electron_affinity_hse06_eV": 4.06, "gap_at_face_eV": 4.07, "tensile_surface_stress_averaged_over_directions_N_per_m": 0.6, "outer_atoms_move_out_from_slab_middle_A": {"O": 0.02}}, "ground_state": {"method": "r²SCAN", "program": "dft", "energy_above_hull_meV_per_atom": 0, "magnetic_order": "none"}, "run_times": {"this_property": ["The learned potential PET-OMat, first guess at the structure, which DFT may not use (12 atoms): 7 s on 4 vCPUs (AMD EPYC).", "The learned potential PET-OMat, screening and relaxations of candidate slabs, 4 runs (at most 128 atoms): from 68 s (1 face) to 8.7 min (14 faces) on 16 vCPUs, summing to 14 min.", "r²SCAN relaxation in a fixed cell, 8 runs (9 k-points, cell with vacuum): from 8 s (24 atoms, 5 steps) to 45 s (72 atoms, 5 steps) on 16 vCPUs (Intel Xeon), summing to 3.0 min.", "r²SCAN single point, 8 runs (cell with vacuum): from 8 s (36 atoms, 16 k-points) to 23 s (72 atoms, 9 k-points) on 16 vCPUs, summing to 2.2 min.", "r²SCAN single point, 7 runs: from 7 s (12 atoms, 80 k-points) to 29 s (36 atoms, 6 k-points, cell with vacuum) on 4 vCPUs, summing to 2.2 min.", "r²SCAN single point with band energies, 4 runs (cell with vacuum): from 26 s (36 atoms, 16 k-points, bands at 38 k-points) to 58 s (72 atoms, 9 k-points, bands at 20 k-points) on 16 vCPUs, summing to 2.8 min.", "r²SCAN single point with band energies, 2 runs (12 atoms, bands at 1 k-point): 6 s (32 k-points) and 7 s (4×4×4 k-mesh) on 4 vCPUs (Intel Xeon).", "HSE06 single point, 5 runs: from 8 s (12 atoms, 32 k-points) to 44 s (36 atoms, 6 k-points, cell with vacuum) on 16 vCPUs, summing to 2.2 min.", "Together these used 6.6 vCPU-hours.", "These runs were for 4 cuts of its faces together."]}}